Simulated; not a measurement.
{"subject": "A step of wet etching: the Si–Ge bond of SiH₂–Ge on an edge of a ten-atom cage cut from silicon and capped with H, as on a (100) face, with Si elsewhere, attacked in water by HF, with 3 further water molecules", "context": "The cluster is a free molecule that stands for one site of SiGe, with no lattice to hold it. The etchant is met in dilute HF. Clusters and etchants are crossed systematically, so this needn't be a workable etch, and one step's rate isn't a film's etch rate.", "cluster_smiles": "[SiH2]1[SiH]2[SiH2][SiH]3[SiH2][SiH]1[SiH2][GeH:2]([SiH2]2)[SiH2:1]3", "etchant_smiles": "[FH:3]", "numbered_atoms": "1 is the centre, 2 leaves it, and 3 or an atom like it attacks. Protons on N, O, S and halogens are free to move, so the names are of the starting forms.", "total_charge": 0, "method": {"search": "A learned potential (OrbMol-v2), with a correction for the solvent that we fitted to DFT, searched at random for the complexes, intermediates and saddles, with protons passing directly or by way of the other molecules. It kept only paths on which the named etchant breaks the named bond, though a water may bind the centre too, and which leave the cluster's other bonds whole. So an attack by another of the molecules, on another bond or on a capping group may be faster. Most of that search ran on a quicker network that we taught to copy the potential, which then refined the lowest. All structures are closed shells, so no path by way of radicals, or of the solid's own electrons and holes, was searched.", "structures_and_vibrations": "B3LYP-D4 in PySCF, in a C-PCM continuum of water with SMD's radii (but at least 2 Å for metals), then converged the lowest candidates, followed each saddle downhill to both its ends by relaxations in short steps, and gave the vibrations, by differences of its forces. Its basis is def2-SVP on H to F, and def2-TZVP on heavier atoms without the main groups' f functions, with diffuse functions on N, chalcogens and halogens. Every structure, vibration and energy here is from DFT or beyond. ", "energies": "Final energies are single points by PySCF, in the def2-TZVPD basis with density fitting, in SMD's continuum of water at 25 °C, with SMD18's radii for Br and I and at least 2 Å for each metal. Elements past Kr have def2's scalar-relativistic core potentials, and there is no other relativity, no spin–orbit coupling and no counterpoise correction. The second continuum is C-PCM, with 1.2 times the van der Waals radii (1.32 Å for H, and at least 2.4 Å for metals) and no surface tensions. The values in a vacuum are on the same structures. There most ions with two or more negative charges don't bind their last electrons, which only the basis holds in.", "charges_and_bond_orders": "Charges, Wiberg's bond orders (both in intrinsic atomic orbitals) and frontier levels are ωB97M-V's in SMD. Atoms are numbered by their lines in that point's own structure, and angles are in degrees.", "free_energies": "A free energy adds to each method's energy the zero-point and thermal terms of a rigid rotor and harmonic oscillator, with Grimme's free-rotor entropy for soft modes, at 1 mol/L. Each state is the lowest arrangement that was found for it, with no symmetry number or entropy of conformers, so values are for one bond. Changes of conformer and of hydrogen bonds, the moves of protons away from an intermediate's centre or within the reactants' and products' complexes, and a metal's uptake of water are all taken to be fast.", "barriers_and_rates": "The barrier is the largest rise in free energy along the path, from the separate reactants, their complex, or any intermediate that is reached before that rise's top. B3LYP-D4, with estimated thermal terms, judges which minima off the path are so reached. But where such a minimum seemed deep enough to raise the barrier, and its way in lay within about 30 kJ/mol of that top, ωB97M-V at 25 °C settles it for all methods. Every method's barrier is along the path that is lowest by ωB97M-V, which needn't be its own lowest. Rates are Eyring's, with no tunnelling or recrossing. The continuum is that of pure water at 25 °C at every temperature, which is a rough stand-in for a hot or concentrated bath, and its own entropy is counted in the energy. Bringing molecules together costs a gas's entropy here, so a barrier from the separate reactants probably grows too fast with temperature, by roughly 15 kJ/mol in 100 K, and these rates give no reliable activation energy."}, "known_errors": "These calculations missed their check against measurements, in every method. On 31 measured rates of molecules in water, ωB97M-V's barriers are 13 kJ/mol (17%) off on average, which is over a hundredfold in rate. It orders 49 of 53 clearly different pairs of molecules' rates rightly, but its differences are about as far off as the measured ones are large. Against 19 etch rates of Si, Ge and their compounds, each taken as one site's barrier, it's 27 kJ/mol (30%) off, and orders only 16 of 21 clear pairs rightly, so it doesn't predict selectivities. Its 22 activation energies are 30 kJ/mol (51%) too low on average. No molecule tested an oxidation, fluoride's attack on Si, or any bond of Si or Ge but Si–O, and nothing tested HfO₂, ZrO₂, a low-k film or any III–V compound but AlN. For bonds of Ge, ωB97M-V rightly makes SiGe slower than Si in TMAH, but with a barrier 40 kJ/mol (46%) too high. That of Ge in H₂O₂ is 57 (83%) too high, which wrongly makes it slower than Si there, though it really etches far faster. In our own tests, three new searches in place of the one, with an earlier and less thorough way of following them up, moved 102 barriers by 4 kJ/mol (6%) on average, 13 of them by over 10, and by at most 26. Converging and vibrating the structures again in a triple-zeta basis on every atom moved 21 smaller cases' barriers by 1.2 kJ/mol (1.4%) on average, and by at most 4. The forces leave out the grid's response. Adding it, on a finer grid, moved 34 structures' free energies by 0.3 kJ/mol on average (0.4% of a typical barrier), and by at most 3.", "separate_reactants": {"about": "The zero of every level is the cluster alone at 1 mol/L, and the etchant together with its waters at 1 mol/L, each in the continuum.", "cluster": {"centre": "Si10", "centre's_charge": 0.28, "centre's_neighbours": [{"atoms": "Si10–Ge8", "group": "GeH(Si)(Si), which leaves", "length_ang": 2.395, "bond_order": 0.99, "charge": -0.1}, {"atoms": "Si10–Si4", "group": "SiH(Si)(Si)", "length_ang": 2.346, "bond_order": 0.99, "charge": 0.03, "angle_from_the_leaving_atom": 109}, {"atoms": "Si10–H25", "group": "H", "length_ang": 1.489, "bond_order": 0.96, "charge": -0.11, "angle_from_the_leaving_atom": 110}, {"atoms": "Si10–H26", "group": "H", "length_ang": 1.489, "bond_order": 0.96, "charge": -0.11, "angle_from_the_leaving_atom": 110}], "highest_filled_eV": -9.39, "lowest_empty_eV": 0.417}, "etchant_with_its_waters": {"molecules": "HF + 3 H₂O", "highest_filled_eV": -11.694}}, "mechanism": "associative: the centre takes a new group, and the bond breaks afterwards", "lowest_path_found": [{"point": "the reactants' complex", "molecules": "GeSi₉H₁₆ + HF + 3 H₂O", "free_energy_at_25_C_kJ_per_mol": {"ωB97M-V": 27.3, "PBE0-D3(BJ)": 25.2, "r²SCAN-D4": 27.7, "LC-ωPBE-D3(BJ)": 25.4, "ωB97M-V in C-PCM": 38.3}, "energy_without_thermal_terms_by_ωB97M-V_kJ_per_mol": -23.0, "centre": "Si10", "centre's_charge": 0.28, "centre's_neighbours": [{"atoms": "Si10–Ge8", "group": "GeH(Si)(Si), which leaves", "length_ang": 2.395, "bond_order": 0.99, "charge": -0.11}, {"atoms": "Si10–Si4", "group": "SiH(Si)(Si)", "length_ang": 2.345, "bond_order": 0.99, "charge": 0.03, "angle_from_the_leaving_atom": 109}, {"atoms": "Si10–H29", "group": "H", "length_ang": 1.485, "bond_order": 0.96, "charge": -0.11, "angle_from_the_leaving_atom": 111}, {"atoms": "Si10–H30", "group": "H", "length_ang": 1.49, "bond_order": 0.96, "charge": -0.1, "angle_from_the_leaving_atom": 109}]}, {"point": "saddle 1", "what": "Between the two ends of its descents, Si10–F11 forms and H31 moves from F11 to O12.", "unstable_mode_per_cm": "44i", "that_mode_mostly_changes": ["F11–H31"], "free_energy_at_25_C_kJ_per_mol": {"ωB97M-V": 76.1, "PBE0-D3(BJ)": 76.9, "r²SCAN-D4": 74.7, "LC-ωPBE-D3(BJ)": 89.1, "ωB97M-V in C-PCM": 95.6}, "energy_without_thermal_terms_by_ωB97M-V_kJ_per_mol": 29.6, "centre": "Si10", "centre's_charge": 0.73, "centre's_neighbours": [{"atoms": "Si10–Ge8", "group": "GeH(Si)(Si), which leaves", "length_ang": 2.677, "bond_order": 0.59, "charge": -0.29}, {"atoms": "Si10–Si4", "group": "SiH(Si)(Si)", "length_ang": 2.347, "bond_order": 0.95, "charge": -0.01, "angle_from_the_leaving_atom": 91}, {"atoms": "Si10–F11", "group": "F", "length_ang": 1.742, "bond_order": 0.4, "charge": -0.68, "hydrogen_bonds_accepted": 0, "angle_from_the_leaving_atom": 174}, {"atoms": "Si10–H29", "group": "H", "length_ang": 1.486, "bond_order": 0.9, "charge": -0.16, "angle_from_the_leaving_atom": 85}, {"atoms": "Si10–H30", "group": "H", "length_ang": 1.493, "bond_order": 0.87, "charge": -0.19, "angle_from_the_leaving_atom": 83}], "other_changing_bonds": [{"atoms": "F11–H31", "length_ang": 4.04, "bond_order": 0}]}, {"point": "intermediate 1", "what": "an adduct", "molecules": "GeSi₉H₁₆F⁻ + H₃O⁺ + 2 H₂O", "free_energy_at_25_C_kJ_per_mol": {"ωB97M-V": 73.1, "PBE0-D3(BJ)": 71.7, "r²SCAN-D4": 68.6, "LC-ωPBE-D3(BJ)": 82.0, "ωB97M-V in C-PCM": 89.6}, "energy_without_thermal_terms_by_ωB97M-V_kJ_per_mol": 14.7, "centre": "Si10", "centre's_charge": 0.64, "centre's_neighbours": [{"atoms": "Si10–Ge8", "group": "GeH(Si)(Si), which leaves", "length_ang": 2.573, "bond_order": 0.7, "charge": -0.25}, {"atoms": "Si10–Si4", "group": "SiH(Si)(Si)", "length_ang": 2.354, "bond_order": 0.95, "charge": -0.0, "angle_from_the_leaving_atom": 95}, {"atoms": "Si10–F11", "group": "F", "length_ang": 1.83, "bond_order": 0.33, "charge": -0.65, "hydrogen_bonds_accepted": 1, "angle_from_the_leaving_atom": 173}, {"atoms": "Si10–H29", "group": "H", "length_ang": 1.487, "bond_order": 0.91, "charge": -0.15, "angle_from_the_leaving_atom": 89}, {"atoms": "Si10–H30", "group": "H", "length_ang": 1.494, "bond_order": 0.88, "charge": -0.18, "angle_from_the_leaving_atom": 86}]}, {"point": "held point 1", "what": "No lower saddle was found for this part, in which Si10–Ge8 breaks. In its place this is the structure relaxed with Ge8–Si10 held apart, from which DFT falls to the bonded side when it's let go.", "force_left_on_that_bond_eV_per_ang": 0.13, "free_energy_at_25_C_kJ_per_mol": {"ωB97M-V": 94.6, "PBE0-D3(BJ)": 102.6, "r²SCAN-D4": 95.4, "LC-ωPBE-D3(BJ)": 121.9, "ωB97M-V in C-PCM": 112.1}, "energy_without_thermal_terms_by_ωB97M-V_kJ_per_mol": 44.7, "centre": "Si10", "centre's_charge": 0.93, "centre's_neighbours": [{"atoms": "Si10–Ge8", "group": "GeH(Si)(Si), which leaves", "length_ang": 4.306, "bond_order": 0, "charge": -0.49}, {"atoms": "Si10–Si4", "group": "SiH(Si)(Si)", "length_ang": 2.349, "bond_order": 0.97, "charge": -0.03, "angle_from_the_leaving_atom": 76}, {"atoms": "Si10–F11", "group": "F", "length_ang": 1.647, "bond_order": 0.59, "charge": -0.6, "hydrogen_bonds_accepted": 0, "angle_from_the_leaving_atom": 163}, {"atoms": "Si10–H29", "group": "H", "length_ang": 1.482, "bond_order": 0.92, "charge": -0.16, "angle_from_the_leaving_atom": 60}, {"atoms": "Si10–H30", "group": "H", "length_ang": 1.483, "bond_order": 0.92, "charge": -0.16, "angle_from_the_leaving_atom": 88}]}, {"point": "intermediate 2", "what": "an intermediate with the bond broken and a new group on the centre", "molecules": "GeSi₉H₁₆F⁻ + H₃O⁺ + 2 H₂O", "free_energy_at_25_C_kJ_per_mol": {"ωB97M-V": 77.4, "PBE0-D3(BJ)": 80.3, "r²SCAN-D4": 77.5, "LC-ωPBE-D3(BJ)": 101.0, "ωB97M-V in C-PCM": 97.2}, "energy_without_thermal_terms_by_ωB97M-V_kJ_per_mol": 26.7, "centre": "Si10", "centre's_charge": 0.89, "centre's_neighbours": [{"atoms": "Si10–Ge8", "group": "GeH(Si)(Si), which leaves", "length_ang": 3.563, "bond_order": 0.07, "charge": -0.39}, {"atoms": "Si10–Si4", "group": "SiH(Si)(Si)", "length_ang": 2.346, "bond_order": 0.96, "charge": -0.01, "angle_from_the_leaving_atom": 91}, {"atoms": "Si10–F11", "group": "F", "length_ang": 1.665, "bond_order": 0.55, "charge": -0.62, "hydrogen_bonds_accepted": 0, "angle_from_the_leaving_atom": 164}, {"atoms": "Si10–H29", "group": "H", "length_ang": 1.479, "bond_order": 0.92, "charge": -0.17, "angle_from_the_leaving_atom": 74}, {"atoms": "Si10–H30", "group": "H", "length_ang": 1.48, "bond_order": 0.92, "charge": -0.16, "angle_from_the_leaving_atom": 66}], "imaginary_modes_counted_as_real_per_cm": ["14i"]}, {"point": "saddle 2", "what": "Between the two ends of its descents, H35 moves from O13 to Ge8 and H36 moves from O14 to O13.", "unstable_mode_per_cm": "971i", "that_mode_mostly_changes": ["O13–H35", "Ge8–H35"], "free_energy_at_25_C_kJ_per_mol": {"ωB97M-V": 77.7, "PBE0-D3(BJ)": 80.7, "r²SCAN-D4": 72.3, "LC-ωPBE-D3(BJ)": 93.8, "ωB97M-V in C-PCM": 88.7}, "energy_without_thermal_terms_by_ωB97M-V_kJ_per_mol": 38.7, "centre": "Si10", "centre's_charge": 0.9, "centre's_neighbours": [{"atoms": "Si10–Ge8", "group": "GeH(Si)(Si), which leaves", "length_ang": 3.664, "bond_order": 0.05, "charge": -0.25}, {"atoms": "Si10–Si4", "group": "SiH(Si)(Si)", "length_ang": 2.349, "bond_order": 0.96, "charge": -0.01, "angle_from_the_leaving_atom": 87}, {"atoms": "Si10–F11", "group": "F", "length_ang": 1.657, "bond_order": 0.57, "charge": -0.61, "hydrogen_bonds_accepted": 0, "angle_from_the_leaving_atom": 166}, {"atoms": "Si10–H29", "group": "H", "length_ang": 1.481, "bond_order": 0.92, "charge": -0.16, "angle_from_the_leaving_atom": 66}, {"atoms": "Si10–H30", "group": "H", "length_ang": 1.481, "bond_order": 0.92, "charge": -0.16, "angle_from_the_leaving_atom": 75}], "other_changing_bonds": [{"atoms": "Ge8–H35", "length_ang": 1.881, "bond_order": 0.5}, {"atoms": "O13–H35", "length_ang": 1.233, "bond_order": 0.4}, {"atoms": "O13–H36", "length_ang": 1.024, "bond_order": 0.66}, {"atoms": "O14–H36", "length_ang": 1.563, "bond_order": 0.17}]}, {"point": "the products' complex", "molecules": "GeSi₉H₁₉OF + 2 H₂O", "free_energy_at_25_C_kJ_per_mol": {"ωB97M-V": -20.0, "PBE0-D3(BJ)": 4.9, "r²SCAN-D4": -6.4, "LC-ωPBE-D3(BJ)": -5.9, "ωB97M-V in C-PCM": -12.1}, "energy_without_thermal_terms_by_ωB97M-V_kJ_per_mol": -68.8, "centre": "Si10", "centre's_charge": 0.93, "centre's_neighbours": [{"atoms": "Si10–Ge8", "group": "GeH₂(Si)(Si), which leaves", "length_ang": 6.703, "bond_order": 0, "charge": 0.07}, {"atoms": "Si10–Si4", "group": "SiH(Si)(Si)", "length_ang": 2.351, "bond_order": 0.95, "charge": -0.01}, {"atoms": "Si10–F11", "group": "F", "length_ang": 1.688, "bond_order": 0.51, "charge": -0.64, "hydrogen_bonds_accepted": 0}, {"atoms": "Si10–O12", "group": "OH₂", "length_ang": 2.314, "bond_order": 0.21, "charge": -0.75, "hydrogen_bonds_accepted": 0}, {"atoms": "Si10–H29", "group": "H", "length_ang": 1.478, "bond_order": 0.92, "charge": -0.17}, {"atoms": "Si10–H30", "group": "H", "length_ang": 1.478, "bond_order": 0.92, "charge": -0.17}]}], "barrier": {"at_25_C_kJ_per_mol": {"ωB97M-V": 94.6, "PBE0-D3(BJ)": 102.6, "r²SCAN-D4": 95.4, "LC-ωPBE-D3(BJ)": 121.9, "ωB97M-V in C-PCM": 112.1}, "range_over_the_methods_kJ_per_mol": 27.3, "that_range_as_percent_of_ωB97M-V's_barrier": 29, "by_ωB97M-V_it_runs": "from the separate reactants to held point 1", "its_parts_by_ωB97M-V_kJ_per_mol": {"energy_in_a_vacuum": 102.5, "the_continuum": -57.8, "zero_point_energy": 1.3, "thermal_enthalpy": 2.2, "minus_T_times_entropy": 46.4}}, "rates": [{"celsius": 25, "barrier_by_ωB97M-V_kJ_per_mol": 94.6, "log10_of_the_rate_per_second_with_1_mol_per_L_of_etchant": {"ωB97M-V": -3.8, "PBE0-D3(BJ)": -5.2, "r²SCAN-D4": -3.9, "LC-ωPBE-D3(BJ)": -8.6, "ωB97M-V in C-PCM": -6.8}, "log10_of_the_dilute_rate_constant_from_the_separate_reactants_by_ωB97M-V_L_per_mol_s": -3.8}, {"celsius": 80, "barrier_by_ωB97M-V_kJ_per_mol": 104.4, "log10_of_the_rate_per_second_with_1_mol_per_L_of_etchant": {"ωB97M-V": -2.6, "PBE0-D3(BJ)": -3.8, "r²SCAN-D4": -2.7, "LC-ωPBE-D3(BJ)": -6.6, "ωB97M-V in C-PCM": -5.2}}], "another_path": {"mechanism": "associative: the centre takes a new group, and the bond breaks afterwards", "points": ["the reactants' complex", "saddle 1", "intermediate 1", {"point": "saddle 3", "what": "Between the two ends of its descents, Si10–Ge8 breaks, H35 moves from O13 to Ge8 and H36 moves from O14 to O13.", "unstable_mode_per_cm": "873i", "that_mode_mostly_changes": ["O13–H35", "Ge8–H35"], "free_energy_at_25_C_kJ_per_mol": {"ωB97M-V": 98.0, "PBE0-D3(BJ)": 102.4, "r²SCAN-D4": 91.2, "LC-ωPBE-D3(BJ)": 116.9, "ωB97M-V in C-PCM": 107.4}, "energy_without_thermal_terms_by_ωB97M-V_kJ_per_mol": 61.0, "centre": "Si10", "centre's_charge": 0.93, "centre's_neighbours": [{"atoms": "Si10–Ge8", "group": "GeH(Si)(Si), which leaves", "length_ang": 3.987, "bond_order": 0, "charge": -0.34}, {"atoms": "Si10–Si4", "group": "SiH(Si)(Si)", "length_ang": 2.35, "bond_order": 0.96, "charge": -0.03, "angle_from_the_leaving_atom": 94}, {"atoms": "Si10–F11", "group": "F", "length_ang": 1.645, "bond_order": 0.6, "charge": -0.6, "hydrogen_bonds_accepted": 0, "angle_from_the_leaving_atom": 159}, {"atoms": "Si10–H29", "group": "H", "length_ang": 1.478, "bond_order": 0.92, "charge": -0.16, "angle_from_the_leaving_atom": 70}, {"atoms": "Si10–H30", "group": "H", "length_ang": 1.48, "bond_order": 0.92, "charge": -0.16, "angle_from_the_leaving_atom": 61}], "other_changing_bonds": [{"atoms": "Ge8–H35", "length_ang": 1.899, "bond_order": 0.48}, {"atoms": "O13–H35", "length_ang": 1.215, "bond_order": 0.42}, {"atoms": "O13–H36", "length_ang": 1.027, "bond_order": 0.65}, {"atoms": "O14–H36", "length_ang": 1.548, "bond_order": 0.18}], "other_imaginary_modes_counted_as_real_per_cm": ["14i"]}, "the products' complex"], "barrier_at_25_C_kJ_per_mol": {"ωB97M-V": 98.0, "PBE0-D3(BJ)": 102.4, "r²SCAN-D4": 91.2, "LC-ωPBE-D3(BJ)": 116.9, "ωB97M-V in C-PCM": 107.4}}, "net_reaction": {"about": "That bond's reaction with the neutral reagent, between separate molecules in the continuum with no explicit water, each at 1 mol/L but for water, which is pure. Against eight measured equilibria, ωB97M-V's net reactions are 28 kJ/mol (109%) too favourable for the four in which HF replaces a borate's OH, and 6 (47%) off on average for the rest. Against the NBS tables (Wagman et al., J. Phys. Chem. Ref. Data 11, Suppl. 2, 1982), ωB97M-V in SMD hydrates a lone HF 14 kJ/mol (43%) too weakly, and a water 4 kJ/mol (16%) too strongly, which by itself makes the side with HF too high.", "smiles": "F + [SiH2]1[SiH]2[SiH2][SiH]3[SiH2][SiH]1[SiH2][GeH]([SiH2]2)[SiH2]3 >> F[SiH2][SiH]1[SiH2][SiH]2[SiH2][GeH2][SiH2][SiH]([SiH2]1)[SiH2]2", "free_energy_at_25_C_kJ_per_mol": {"ωB97M-V": -46.7, "PBE0-D3(BJ)": -28.5, "r²SCAN-D4": -42.2, "LC-ωPBE-D3(BJ)": -34.9, "ωB97M-V in C-PCM": -43.5}, "energy_without_thermal_terms_by_ωB97M-V_kJ_per_mol": -77.8}, "other_saddles_or_held_points": {"about": "These are the structures' own B3LYP-D4 energies, with no thermal terms, above the reactants' complex. None is on the paths above.", "list": [{"between": ["the reactants' complex", "intermediate 2"], "is_a_saddle": true, "energy_kJ_per_mol": 89.4, "changing_bonds_ang": ["Ge–Si 2.82"]}]}, "starts_in_the_search": 9516, "doubts": ["Some of these results are doubtful; see the notes after them."], "series": ["MH₂–M′ in a ten-atom cage, as on a (100) face, in which what changes is the elements", "SiH₂–Ge on an edge of a ten-atom cage cut from silicon and capped with H, as on a (100) face, with Si elsewhere with each etchant"], "notes_on_the_results": {"doubts": ["The highest point of the climb is held point 1, and no saddle, so the barrier is only a rough one."]}, "run_times": ["search by a learned potential (OrbMol-v2) plus a model of solvation (37 atoms): 1,245 s on 32 vCPUs (AMD EPYC).", "convergence of saddles, with the descents to their ends, by B3LYP-D4 in C-PCM water, in PySCF, 5 runs (37 atoms): 1,322 to 6,411 s each on 16 vCPUs (AMD EPYC).", "relaxation of the lowest candidates by B3LYP-D4 in C-PCM water, in PySCF, 7 runs (26 to 37 atoms): 82 to 6,341 s each on 16 vCPUs (AMD EPYC, Intel Xeon).", "vibrations by B3LYP-D4 in C-PCM water, in PySCF, 18 runs (26 to 37 atoms): 1,046 to 1,822 s each on 32 vCPUs (AMD EPYC, Intel Xeon).", "def2-TZVPD single points in PySCF, in four functionals in SMD water, and in ωB97M-V also in C-PCM and a vacuum, 9 runs (37 atoms): 854 to 1,181 s each on 16 vCPUs (AMD EPYC, Intel Xeon).", "search by a learned potential (OrbMol-v2) plus a model of solvation, 3 runs (11 to 28 atoms): 35 to 496 s each on 16 vCPUs (AMD EPYC, Intel Xeon).", "relaxation of the lowest candidates by B3LYP-D4 in C-PCM water, in PySCF, 2 runs (2 to 11 atoms): 12 to 117 s each on 4 vCPUs (AMD EPYC).", "vibrations by B3LYP-D4 in C-PCM water, in PySCF, 2 runs (2 to 11 atoms): 7 to 113 s each on 4 vCPUs (AMD EPYC).", "search by a learned potential (OrbMol-v2) plus a model of solvation (2 atoms): 11 s on 4 vCPUs (AMD EPYC).", "def2-TZVPD single points in PySCF, in four functionals in SMD water, and in ωB97M-V also in C-PCM and a vacuum, 2 runs (26 to 28 atoms): 538 to 936 s each on 8 vCPUs (AMD EPYC).", "def2-TZVPD single points in PySCF, in four functionals in SMD water, and in ωB97M-V also in C-PCM and a vacuum, 2 runs (2 to 11 atoms): 11 to 71 s each on 4 vCPUs (AMD EPYC)."]}